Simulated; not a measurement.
{"formula": "BiCm3Sn4O14", "space_group": "R-3m", "property": "refractive index and optical absorption", "method": {"name": "r²SCAN by independent particles, moved to HSE06's gap, without excitons, local fields, phonons or spin–orbit coupling", "program": "dft", "known_error": "We have no test on magnets, and in our tests on 54 other crystals with direct gaps over 1.2 eV, it missed the refractive index measured below the gap by 3% on average."}, "notes": ["In a magnet one shift for all transitions is crude, and those within an ion's own shell, which colour many such crystals, are missing. If p, d or f levels of Bi and Cm form a band edge, spin–orbit coupling mixes them, which can brighten a weak or forbidden transition, though not one that parity forbids, and can shrink the spread between polarisations. r²SCAN misplaces the f levels of Cm, so the transitions from or to them are unreliable.", "Spin–orbit coupling, which is left out, narrows the band gap by an estimated 0.46 eV, and may move the onsets by as much.", "The onsets share the error of HSE06's gap. We have no test on such magnets, and in our tests on four magnetic dioxides of actinides HSE06 missed the measured gap by 0.3 eV on average.", "The remaining notes are on the crystal's structure and ground state.", "Nearly all the compounds of Cm from which the hull is built are copies of like elements' compounds, so a missing competing phase is likelier than usual.", "With spin–orbit coupling a gap in r²SCAN is usually too narrow, so it needn't be nearer the real one than the gap without.", "r²SCAN can choose the wrong magnetic order, or give one to a crystal that really has none."], "caution": "Some of these results are doubtful; see the notes after them.", "structure": {"cell": {"a": 7.501, "c": 18.291}, "sites": [["Bi", "3a", 0, 0, 0], ["Cm", "9d", 0.5, 0, 0.5], ["Sn", "3b", 0, 0, 0.5], ["Sn", "9e", 0.5, 0, 0], ["O", "6c", 0, 0, 0.1255], ["O", "18h", 0.1374, 0.8626, 0.6948], ["O", "18h", 0.1386, 0.8614, 0.4444]], "relaxed_in": "r²SCAN", "starting_structure": "a guess, made by putting other elements into another crystal's structure, with its cell estimated from like compounds, by learned potentials and a fit to DFT's volumes"}, "values": {"refractive_index_at_long_wavelengths": 2.06, "electronic_permittivity": 4.25, "refractive_index_at_589_nm": 2.1, "refractive_index_at_589_nm_by_polarisation": {"across c": 2.11, "along c": 2.09}, "birefringence_at_long_wavelengths": 0.018, "birefringence_at_589_nm": 0.021, "abbe_number": 35, "onset_of_direct_absorption_at_1_per_μm_eV": 4.81, "onset_above_band_gap_eV": 0.97, "onset_of_direct_absorption_at_10_per_μm_eV": 5.4, "direct_absorption_at_589_nm_per_μm": 0, "efficiency_of_an_ideal_solar_cell_0.5_μm_thick_by_direct_absorption_percent": 0.0}, "ground_state": {"method": "r²SCAN", "program": "dft", "energy_above_hull_meV_per_atom": 3, "magnetic_order": "ferrimagnetic", "kind_of_order_is_decided_in_this_method": false}, "notes_on_the_results": {"notes": ["Every transition is moved up by 1.33 eV, which makes the least direct gap 4.13 eV, as in HSE06. The band gap in HSE06 is 3.84 eV, and without phonons nothing is absorbed between the two.", "The transition across r²SCAN's least direct gap, at Γ, is weak: its Kane energy 2|p|²/m is 0.20 eV, as a mean over polarisations (0.31 across c and 0.00 along c). The first transition at that point whose mean Kane energy is 1 eV or more lies 1.66 eV higher.", "Direct absorption that is under 1 per μm, but can still matter in a thick piece, begins at the least direct gap of 4.13 eV.", "Some polarisation reaches 1 per μm at 4.74 eV, and at 4.89 eV all of them do, a spread of 0.15 eV. By axis, it is first reached at 4.79 eV across c and 4.88 eV along c.", "Up to 11 eV, the mean ε₂, smoothed by 0.1 eV, has peaks of 4.6 at 6.6 eV and 5.3 at 7.7 eV.", "The order of its spins splits polarisations that the given structure makes alike, so the spread of the onsets is unsure, and the birefringence may owe something to that order.", "The remaining notes are on the crystal's structure and ground state.", "The magnetic order is undecided, since the lowest states are too close to rank with confidence.", "The gap depends on the order: in r²SCAN and on the same k-points, another state, with opposed spins and no net moment, has a gap that is 0.16 eV wider.", "Without spin–orbit coupling, a wide gap in r²SCAN of an oxide of Bi is typically within about 10% of the measured edge of absorption."]}, "run_times": {"this_property": ["HSE06 single point with band energies (22 atoms, 3×3×3 k-mesh, bands at 6 k-points, spin-polarised): 5.3 min on 16 vCPUs (Intel Xeon).", "r²SCAN single point with independent-particle optics, 2 runs (22 atoms, 128 k-points, spin-polarised): 35 s (1 k-point for the optics, 71 empty bands) and 22 min (101 empty bands, k·p interpolation between the k-points) on 16 vCPUs (AMD EPYC).", "Together these used 7.5 vCPU-hours."]}}